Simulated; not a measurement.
{"formula": "Ti4FeIr3", "space_group": "I4/mmm", "property": "altermagnetism and spin splitting", "method": {"name": "r²SCAN", "program": "dft", "known_error": "Its classing of a given order agreed with a second analysis for all 137 antiferromagnets in our tests, so it is as sure as the calculated order and structure."}, "notes": ["In the calculated order, spins are opposed in half of the Fe–Fe pairs at 4.35 Å and in half at 6.15 Å. The real crystal's pattern can be another.", "The values leave out spin–orbit coupling.", "The remaining notes are on the crystal's structure and ground state.", "r²SCAN puts the magnetic metals Cr, Fe and Co too low in energy beside many of their compounds, so one that has been made can seem unstable, most of all where that element is among its competing phases.", "r²SCAN can give a metal moments that are too large, or that the real one lacks, and can choose the wrong order."], "caution": "The crystal's structure or ground state is in some doubt; see the notes after the results.", "values": {"is_altermagnet": false, "largest_spin_moment_within_a_sphere_μB": 2.31}, "structure": {"cell": {"a": 4.352, "c": 12.334}, "sites": [["Ti", "8g", 0, 0.5, 0.1218], ["Fe", "2a", 0, 0, 0], ["Ir", "2b", 0, 0, 0.5], ["Ir", "4e", 0, 0, 0.2491]], "relaxed_in": "r²SCAN", "starting_structure": "a calculated one from the Alexandria database"}, "ground_state": {"method": "r²SCAN", "program": "dft", "energy_above_hull_meV_per_atom": 22, "magnetic_order": "antiferromagnetic", "kind_of_order_is_decided_in_this_method": false}, "notes_on_the_results": {"notes": ["It isn't an altermagnet, since a translation takes one spin's atoms to the other's, which makes the two spins' bands the same at every k-point. None of the orders that were searched is one.", "The remaining notes are on the crystal's structure and ground state.", "The magnetic order is undecided, since the lowest states are too close to rank with confidence.", "In its magnetic order, a distortion strains the crystal by up to 1.7%, which is averaged out in the structure that is given."]}}